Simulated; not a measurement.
{"formula": "EuAg2SiSe4", "space_group": "I222", "property": "relaxed structure and formation energy", "method": {"name": "r²SCAN+rVV10", "program": "dft"}, "notes": ["A learned potential took the relaxation's first steps, and DFT finished it. No distortion of lower symmetry was looked for, except any that an order of spins or orbitals brings, so the crystal may be unstable against one.", "The hull is built from a list of measured and predicted phases of these elements, in the same method. Most of those were relaxed by a learned potential and then loosely by DFT, which in a few left the potential's cell as it was.", "In our tests the cohesive energies of 22 transition metals missed by 0.4 eV per atom on average, and a compound carries its elements' errors in proportion.", "Our list of phases has no other structure of this formula, so none was compared.", "r²SCAN can make the volume of a compound of divalent Eu 5% too small.", "Its gap is called direct or indirect in the zone of the magnetic cell, which is twice as large as the crystal's primitive cell and folds its bands. r²SCAN puts europium's filled 4f states too high, so the real gap may be much wider than r²SCAN's.", "r²SCAN+rVV10 can choose the wrong magnetic order, or give one to a crystal that really has none."], "caution": "Some of these results are doubtful; see the notes after them.", "values": {"formation_energy_eV_per_atom": -0.839, "energy_above_hull_meV_per_atom": 36, "cohesive_energy_eV_per_atom": 3.88, "band_gap_eV": 0.4, "gap_is_direct": true, "least_direct_gap_eV": 0.4, "density_g_per_cm3": 6.13, "volume_Å3_per_atom": 24.11, "magnetic_order": "antiferromagnetic", "kind_of_order_is_decided_in_this_method": false, "net_moment_μB_per_formula_unit": 0.0, "dimensions_of_bonding": 3, "is_polar": false, "nearest_neighbours_Å": {"Si–Se": 2.28, "Ag–Se": 2.61, "Eu–Se": 3.2}, "neighbours": {"Ag": "4 Se (2 at 2.61 and 2 at 2.78 Å) and 1 Ag at 2.96 Å [AgSe₄, with angles of 92, 133 and 171°]", "Eu": "8 Se (4 at 3.20 and 4 at 3.36 Å) [EuSe₈ triangular dodecahedron]", "Si": "4 Se at 2.28 Å [SiSe₄ tetrahedron]", "Se": "1 Si at 2.28 Å, 2 Ag at 2.61 and 2.78 Å and 2 Eu at 3.20 and 3.36 Å"}, "shortest_distances_of_other_pairs_Å": {"Ag–Eu": 3.82, "Ag–Si": 3.84, "Eu–Si": 3.85}, "lowest_mixture_of_other_formulas": [{"formula": "Eu3Si2Se7", "space_group": "P3", "share_of_atoms": 0.5, "formation_energy_eV_per_atom": -1.503, "structure_is_from": "our own calculations"}, {"formula": "Ag8SiSe6", "space_group": "Pmn2_1", "share_of_atoms": 0.469, "formation_energy_eV_per_atom": -0.23, "structure_is_from": "Alexandria"}, {"formula": "SiSe2", "space_group": "P2_1/c", "share_of_atoms": 0.031, "formation_energy_eV_per_atom": -0.504, "structure_is_by_analogy": true}], "energy_above_that_mixture_meV_per_atom": 36}, "structure": {"cell": {"a": 7.055, "b": 7.094, "c": 7.706}, "sites": [["Ag", "4i", 0, 0, 0.1919], ["Eu", "2b", 0.5, 0, 0], ["Si", "2d", 0, 0.5, 0], ["Se", "8k", 0.1914, 0.3133, 0.1647]], "relaxed_in": "r²SCAN+rVV10", "before_relaxation": {"source": "a calculated one, made by putting other elements into a structure from the Materials Project or the Crystallography Open Database and relaxing it with the learned potential PET-OMat", "space_group": "I222", "cell": {"a": 7.145, "b": 7.155, "c": 7.893}, "sites": [["Ag", "4i", 0, 0, 0.1898], ["Eu", "2b", 0.5, 0, 0], ["Si", "2d", 0, 0.5, 0], ["Se", "8k", 0.1883, 0.3139, 0.1669]]}}, "notes_on_the_results": {"notes": ["The lowest orders that were compared lie within 1 meV per magnetic atom of each other, so in this method the crystal would order only below about 10 K, if at all, unless other pairs of spins couple more strongly.", "Through its 4 Se, Ag shares edges with 4 Eu, and corners with 4 Ag (Ag–Se–Ag 141°) and 4 Si. Through its 8 Se, Eu shares edges with 8 Ag and 2 Si, and corners with 8 Eu and 4 Si. Through its 4 Se, Si shares edges with 2 Eu, and corners with 8 Ag and 4 Eu.", "The formation energy is relative to fcc Ag, distorted bcc Eu (antiferromagnetic in r²SCAN+rVV10), diamond Si and trigonal Se.", "The SiSe₂ in the mixture lies 15 meV per atom below a measured form, which is in space group Ibam (COD 2107125).", "The magnetic order is undecided, since the lowest states are too close to rank with confidence."], "on_the_method": {"known_error": "On compounds with a large volume per atom in our tests, it missed measured formation enthalpies by 0.06 eV per atom and volumes by 1.7% on average. Its competing phases and elements may have used any of our builds. Put on one zero, their energies agreed within 0.13 meV per atom in nine of ten, but about one magnetic run in fifty ended in another state."}}, "run_times": {"relaxation_and_ground_state": ["r²SCAN+rVV10 single point, 7 runs (8 atoms, spin-polarised): from 10 s (96 k-points, light settings) to 20 s (6×6×6 k-mesh) on 4 vCPUs (AMD EPYC), summing to 92 s.", "r²SCAN+rVV10 single point, 5 runs (16 atoms, spin-polarised): from 12 s (48 k-points, light settings) to 24 s (96 k-points) on 16 vCPUs (Intel Xeon), summing to 92 s.", "r²SCAN+rVV10 relaxation (8 atoms, 108 k-points, spin-polarised, 6 steps): 17 s on 16 vCPUs (Intel Xeon).", "r²SCAN+rVV10 single point with band energies, 2 runs (16 atoms, 96 k-points, spin-polarised): 38 s (bands at 4 k-points) and 94 s (bands at 93 k-points) on 16 vCPUs (Intel Xeon).", "Together these used 70 vCPU-minutes."]}}